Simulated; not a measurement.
{"formula": "C24H27NO6", "space_group": "P1", "property": "spin–orbit splittings at the band edges", "method": {"name": "r²SCAN with spin–orbit coupling", "program": "dft", "known_error": "In our tests on 11 semiconductors with no atom heavier than tellurium, r²SCAN's split-off energies were typically 5% under the measured ones (in Carrier and Wei, arXiv:cond-mat/0403409), while its gaps are usually too narrow, and its spin splittings have had only one test against measurement (Sakano et al., arXiv:1205.3005)."}, "notes": ["The bands, and so the gap, were made self-consistent with spin–orbit coupling, with no atom moved.", "Coordinates of k are in the reciprocal axes of the conventional cell.", "The remaining notes are on the crystal's structure and ground state.", "In a crystal of molecules, the gap in r²SCAN+rVV10 was typically 35 to 45% narrower than by G₀W₀ in our tests."], "values": {"r²SCAN_gap_without_the_coupling_eV": 2.94, "r²SCAN_gap_with_the_coupling_eV": 2.94, "valence_top_at": "zone-boundary point k = (0.5, 0, 0)", "conduction_bottom_at": "near k = (−0.5, 0.5, 0.33)", "valence_spin_splitting_meV": 0, "valence_spin_splitting_coefficient_α_eV_Å": "under 0.05", "conduction_spin_splitting_meV": 0, "conduction_spin_splitting_coefficient_α_eV_Å": "under 0.05"}, "structure": {"cell": {"a": 4.859, "b": 10.035, "c": 10.587, "alpha": 92.76, "beta": 94.17, "gamma": 96.38}, "sites": [["C", "1a", 0, 0, 0], ["C", "1a", -0.0019, 0.4306, 0.3898], ["C", "1a", 0.0057, 0.2125, 0.479], ["C", "1a", 0.0122, 0.9363, 0.1133], ["C", "1a", 0.015, 0.914, 0.5452], ["C", "1a", 0.0358, 0.4021, 0.2637], ["C", "1a", 0.0457, 0.9803, 0.4201], ["C", "1a", 0.1352, 0.4123, 0.6272], ["C", "1a", 0.1446, 0.356, 0.4913], ["C", "1a", 0.209, 0.1013, 0.9779], ["C", "1a", 0.2235, 0.9061, 0.3321], ["C", "1a", 0.2301, 0.9703, 0.2065], ["C", "1a", 0.3164, 0.7533, 0.907], ["C", "1a", 0.428, 0.1371, 0.0699], ["C", "1a", 0.4368, 0.0722, 0.1827], ["C", "1a", 0.5588, 0.6194, 0.101], ["C", "1a", 0.5969, 0.5887, 0.9758], ["C", "1a", 0.6712, 0.5857, 0.3273], ["C", "1a", 0.705, 0.5573, 0.1979], ["C", "1a", 0.7171, 0.7723, 0.6579], ["C", "1a", 0.7784, 0.4935, 0.9433], ["C", "1a", 0.8132, 0.5237, 0.4204], ["C", "1a", 0.8924, 0.4633, 0.166], ["C", "1a", 0.9243, 0.4338, 0.0358], ["H", "1a", 0.021, 0.1479, 0.8215], ["H", "1a", 0.0667, 0.363, 0.0098], ["H", "1a", 0.1306, 0.8013, 0.3192], ["H", "1a", 0.1781, 0.3308, 0.2379], ["H", "1a", 0.1316, 0.7166, 0.9534], ["H", "1a", 0.2178, 0.5183, 0.6375], ["H", "1a", 0.2587, 0.3582, 0.6934], ["H", "1a", 0.257, 0.7964, 0.8181], ["H", "1a", 0.3716, 0.143, 0.4423], ["H", "1a", 0.3613, 0.3552, 0.4697], ["H", "1a", 0.4308, 0.9069, 0.3797], ["H", "1a", 0.4165, 0.6897, 0.1277], ["H", "1a", 0.4415, 0.8304, 0.9697], ["H", "1a", 0.5141, 0.7152, 0.6392], ["H", "1a", 0.5287, 0.1354, 0.7843], ["H", "1a", 0.589, 0.2162, 0.0523], ["H", "1a", 0.5295, 0.657, 0.3528], ["H", "1a", 0.6084, 0.103, 0.2534], ["H", "1a", 0.6857, 0.1344, 0.6607], ["H", "1a", 0.7122, 0.8498, 0.7329], ["H", "1a", 0.7807, 0.5465, 0.5188], ["H", "1a", 0.8019, 0.4712, 0.8438], ["H", "1a", 0.8297, 0.9726, 0.9283], ["H", "1a", 0.8386, 0.979, 0.3727], ["H", "1a", 0.8483, 0.8576, 0.1296], ["H", "1a", 0.8742, 0.7067, 0.6836], ["H", "1a", 0.9223, 0.4018, 0.655], ["O", "1a", 0.1849, 0.9306, 0.6354], ["O", "1a", 0.2074, 0.167, 0.8686], ["O", "1a", 0.4736, 0.6458, 0.8763], ["O", "1a", 0.7059, 0.1218, 0.7511], ["O", "1a", 0.7566, 0.184, 0.498], ["O", "1a", 0.7748, 0.8349, 0.5417], ["N", "1a", 0.1628, 0.1187, 0.443]], "relaxed_in": "r²SCAN+rVV10", "starting_structure": "a measured one from the Crystallography Open Database"}, "ground_state": {"method": "r²SCAN+rVV10", "program": "dft", "energy_above_hull_meV_per_atom": 159, "magnetic_order": "none"}, "notes_on_the_results": {"notes": ["Without the coupling, neither edge is a threefold level that lies clear of the other bands, so no split-off energy is given.", "Spins at the valence edge: the band's two branches lie within 1 meV of each other. Near the zone-boundary point k = (0.5, 0, 0) they have no splitting that is linear in k, or one with a coefficient under 0.05 eV Å.", "Spins at the conduction edge: the band's two branches lie within 1 meV of each other. Near the zone-boundary point k = (−0.5, 0.5, 0.5) they have no splitting that is linear in k, or one with a coefficient under 0.05 eV Å."]}, "run_times": {"this_property": ["r²SCAN single point, 2 runs (58 atoms): 16 s (20 k-points) and 38 s (84 k-points) on 16 vCPUs (Intel Xeon).", "r²SCAN single point with band energies, 3 runs (58 atoms, 20 k-points): from 36 s (bands at 54 k-points) to 44 s (bands at 93 k-points) on 16 vCPUs (Intel Xeon), summing to 2.0 min.", "r²SCAN+SOC single point with band energies (58 atoms, 20 k-points, with a search for the band edges over many further k-points): 4.5 min on 16 vCPUs (Intel Xeon).", "Together these used 2.0 vCPU-hours."]}}